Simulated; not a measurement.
{"material": "amorphous ZnSnO₃", "defect": "Li in place of Zn", "method": "These results are calculated by density functional theory, in the hybrid HSE06 unless a key names another functional. The film is modelled by 6 periodic cells, with no surface, which were chosen from 8 for a low energy and a wide gap. First the learned potential PET-MAD-S 1.6 quenched them from the melt at about 60 K/ps, with springs to keep hot anions from pairing. r²SCAN then aged each by keeping whichever of over 100 local disturbances lowered it, and r²SCAN+rVV10 relaxed it to zero stress. Plain r²SCAN then relaxed its atoms once more. Each site is a random Zn atom of a cell. The film only relaxes about the defect, and isn't melted or annealed with it, so an impurity that was there during growth may be bonded otherwise. Our plane-wave PAW DFT code relaxed each charge at fixed volume and spin, first in r²SCAN (500 eV) from distorted starts and from the neighbouring charges' structures, and then in HSE06 (450 eV) from the best of those, at the k-point (¼, ¼, ¼), with Γ too for the band edges. Spin–orbit coupling and zero-point motion are left out. Charged cells have Kumagai and Oba's correction, and vertical levels that of Gake et al., both in our own code, with the film's dielectric constants from perturbation theory in r²SCAN, at Γ in one to three of its cells.", "known_error": "In our tests, mostly on vacancies, H and main-group guests in oxides and nitrides, a site's thermodynamic level in HSE06 moved by 0.05 eV in VASP at the same structures (root mean square), by 0.2 in a cell four times as large, and by 0.2 with 60% more starts, which moved a mean of six sites by 0.1. Most hardly moved, and a few by 1 eV or more. Those starts moved HSE06's vertical levels by 0.4 eV, and formation energies in both HSE06 and r²SCAN by 0.2, apart from two sites in Si₃N₄. Where we compared them, HSE06's gaps of such cells lay from about 1.5 eV under measured ones (SiO₂ and AlN) to about 1 over (Nb₂O₅), so whether a level near an edge is in a real film's gap isn't settled.", "check_against_measurements": "In HSE06, eleven vertical levels in amorphous oxides were 0.9 eV from measured absorption, photoemission and detrapping energies (root mean square), which misses our bar of 0.6, though an absorption also has the attraction that these leave out. The error in a change was 1.2 eV, against 2.1 for predicting none. HSE06's thermodynamic levels in two silicate glasses failed against redox potentials in melts: under 80% of pairs were in order, and changes were worse than predicting none. A melt compensates each charge and these cells don't, and the errors follow the defect's charge, by about 1 eV for each unit.", "definitions": "A level is the Fermi level at which two relaxed charges are equal in energy, whatever barrier lies between them. A vertical level keeps the atoms of its first charge, and has no attraction between electron and hole. Each method's edges are its own highest filled and lowest empty levels of the same cell with nothing added. They can be tail states, and they and the film's own traps can lie on the miscoordinated atoms that a fast quench leaves. U is the level at which a charge gains an electron less that at which it loses one. It is given only at sites where every carrier is on or beside the defect, and the spin on the Li changes in both steps with no bond between anions made or broken, so its mean needn't be the difference of the mean levels. A carrier counts as spread if under about half of it lies in a sphere of 15 atoms' volume. So small a cell can't hold a shallow, hydrogen-like state. A state with no unpaired electron is spin-restricted. Each method has its own state of each charge, which is the lowest that it found, except that one with a spread carrier has to be 0.7 eV lower to count, and one with a carrier trapped elsewhere 0.5 eV. Charges that weren't tried can be lower, as the film itself can trap further carriers. A bond is any contact within 0.45 Å of the covalent radii's sum that no third atom bridges at over 80°. Formation energies have the Fermi level at the method's own valence edge, and exchange atoms with bcc Li and hcp Zn. They leave out what the glass itself gained, where undoing the defect shows a gain. If the Li held all the change, its formal valence would be the charge plus 2. An atom's spin or share is that in its Voronoi cell.", "charges_tried": ["0", "−1"], "site": "3 of 6", "place_angstrom": [8.45, 6.78, 6.69], "bonds_of_the_Zn_that_was_there_in_r2scan": "O at 1.91, O at 1.92, O at 2.02, O at 2.12 Å", "the_host_cells_atoms_by_number_of_bonds_in_r2scan": {"O": {"2": 1, "3": 41, "4": 21}, "Sn": {"5": 8, "6": 13}, "Zn": {"3": 1, "4": 14, "5": 4, "6": 2}}, "structure_before_relaxing_made_from_the_r2scan_host": {"lattice_angstrom": [[10.747, 0.144, -0.182], [0.147, 10.526, 0.049], [-0.184, 0.046, 11.18]], "positions_angstrom": {"O1": [6.82, 2.32, 3.03], "O2": [4.35, 3.52, 1.99], "O3": [1.56, 0.94, 6.04], "O4": [7.08, 4.97, 2.16], "O5": [7.14, 5.18, 10.19], "O6": [6.42, 7.55, 11.11], "O7": [0.71, 6.9, 3.34], "O8": [3.23, 8.12, 7.2], "O9": [0.74, 7.63, 8.94], "O10": [10.51, 2.65, 7.23], "O11": [6.97, 9.9, 4.93], "O12": [10.38, 9.88, 4.13], "O13": [8.14, 3.71, 7.45], "O14": [9.22, 7.09, 1.08], "O15": [3.57, 2.72, 4.44], "O16": [8.65, 7.45, 4.79], "O17": [3.98, 8.42, 2.37], "O18": [5.56, 3.56, 8.51], "O19": [9.0, 10.28, 1.5], "O20": [3.34, 8.8, 10.35], "O21": [5.9, 2.5, 5.88], "O22": [1.92, 6.29, 5.55], "O23": [2.6, 9.15, 4.46], "O24": [1.3, 2.21, 9.91], "O25": [6.49, 4.95, 4.73], "O26": [5.84, 9.94, 0.78], "O27": [9.66, 2.1, 3.39], "O28": [3.05, 2.8, 7.58], "O29": [10.32, 4.84, 9.75], "O30": [8.89, 2.28, 9.84], "O31": [3.14, 5.52, 3.11], "O32": [10.57, 8.87, 6.55], "O33": [1.15, 9.35, 1.92], "O34": [1.94, 5.27, 8.32], "O35": [4.54, 6.24, 0.67], "O36": [6.33, 1.92, 11.17], "O37": [4.6, 0.31, 3.54], "O38": [4.3, 4.94, 6.59], "O39": [1.01, 3.81, 4.9], "O40": [1.94, 10.29, 8.63], "O41": [1.55, 3.63, 1.38], "O42": [9.92, 10.72, 8.69], "O43": [3.38, 4.0, 10.57], "O44": [7.91, 9.71, 10.26], "O45": [10.13, 5.88, 6.5], "O46": [10.47, 9.08, 10.67], "O47": [4.6, 10.59, 6.8], "O48": [6.67, 6.29, 7.18], "O49": [10.79, 1.36, 0.62], "O50": [6.79, 7.93, 2.67], "O51": [8.1, 8.82, 7.16], "O52": [8.65, 0.95, 5.89], "O53": [4.24, 0.82, 9.42], "O54": [1.63, 6.42, 0.53], "O55": [9.17, 5.02, 3.72], "O56": [5.76, 8.98, 8.79], "O57": [9.34, 3.94, 0.85], "O58": [4.66, 6.38, 8.94], "O59": [1.47, 1.1, 3.34], "O60": [4.83, 7.46, 4.8], "O61": [6.83, 0.99, 8.24], "O62": [3.39, 1.13, 1.27], "O63": [8.62, 7.1, 9.06], "Sn64": [8.69, 1.75, 7.75], "Sn65": [4.8, 8.21, 0.55], "Sn66": [8.45, 3.46, 2.54], "Sn67": [10.47, 0.45, 2.45], "Sn68": [0.3, 7.62, 1.49], "Sn69": [7.52, 6.29, 3.62], "Sn70": [10.86, 5.73, 4.62], "Sn71": [1.47, 1.63, 7.98], "Sn72": [6.08, 0.25, 10.08], "Sn73": [10.66, 3.22, 10.93], "Sn74": [2.84, 7.24, 4.0], "Sn75": [9.73, 8.71, 8.5], "Sn76": [3.09, 5.03, 1.15], "Sn77": [2.69, 2.49, 2.64], "Sn78": [3.8, 9.54, 8.42], "Sn79": [9.28, 0.36, 10.7], "Sn80": [6.56, 6.97, 9.16], "Sn81": [8.96, 9.43, 5.39], "Sn82": [5.5, 9.03, 3.79], "Sn83": [6.33, 4.29, 6.68], "Sn84": [3.76, 4.58, 8.67], "Zn85": [6.49, 9.94, 7.06], "Zn86": [1.63, 7.0, 7.34], "Zn87": [1.22, 9.57, 5.7], "Zn88": [3.29, 12.52, 10.73], "Zn89": [3.48, 0.83, 5.2], "Zn90": [1.49, 9.11, 10.17], "Zn91": [2.88, 10.1, 2.59], "Zn92": [0.2, 2.08, 5.11], "Zn93": [7.9, 8.67, 1.0], "Zn94": [4.91, 1.86, 7.58], "Zn95": [9.08, 5.74, -0.34], "Zn96": [4.62, 6.89, 6.7], "Zn97": [2.78, 4.05, 5.71], "Zn98": [1.08, 5.97, 9.87], "Zn99": [5.31, 3.67, 3.74], "Zn100": [6.99, 3.27, 9.94], "Zn101": [7.03, 1.41, 4.76], "Zn102": [5.46, 1.4, 1.66], "Zn103": [10.04, 4.49, 7.8], "Zn104": [6.26, 5.5, 0.57], "Li105": [8.45, 6.78, 6.69]}}, "gap_in_hse06_ev": 2.51, "gap_in_r2scan_ev": 1.28, "levels": [{"charges": "0/−1", "above_valence_edge_in_hse06_ev": 0.37, "below_conduction_edge_in_hse06_ev": 2.14, "above_valence_edge_in_r2scan_ev": 0.07, "notes_on_hse06": ["Here the spin changes on the atoms beside the Li, and hardly on the Li itself."]}], "vertical_levels": [{"from_charge": "0", "to_charge": "−1", "above_valence_edge_in_hse06_ev": 1.6, "below_conduction_edge_in_hse06_ev": 0.9}], "states_in_hse06": [{"charge": "0", "unpaired_electrons": 1, "carriers": "on or beside the defect", "lowest_of_the_charges_tried_at_fermi_levels": "below 0.37 eV", "formation_energy_in_r2scan_ev": 0.2, "bonds_of_the_added_Li": "O at 1.85, O at 1.96, O at 1.97, O at 2.03 Å", "atoms_with_most_spin": [{"atom": "O45", "spin": 0.89, "from_the_added_atom_angstrom": 2.0, "bonds": "Zn at 1.95, Li at 2.03, Sn at 2.15 Å"}], "other_minima": [{"uncorrected_energy_over_this_in_hse06_ev": -0.14, "unpaired_electrons": 1, "carriers": "some trapped elsewhere in the film"}], "unpaired_electrons_tried_in_either_method": [1], "starts": {"HSE06": 3, "r²SCAN": 9}, "largest_force_ev_per_angstrom": 0.038, "relaxed_positions_of_atoms_that_moved_over_0.15_angstrom": {"O22": [1.74, 6.51, 5.55], "O45": [9.99, 5.8, 6.51], "Zn86": [1.76, 7.06, 7.39], "Zn92": [0.31, 2.14, 4.97], "Zn103": [9.91, 4.44, 7.91], "Li105": [8.3, 6.91, 6.62]}}, {"charge": "−1", "unpaired_electrons": 0, "lowest_of_the_charges_tried_at_fermi_levels": "above 0.37 eV", "formation_energy_in_r2scan_ev": 0.27, "correction_included_in_hse06_ev": 0.23, "bonds_of_the_added_Li": "O at 1.89, O at 1.90, O at 1.97, O at 2.04 Å", "unpaired_electrons_tried_in_either_method": [0], "starts": {"HSE06": 2, "r²SCAN": 7}, "largest_force_ev_per_angstrom": 0.012, "relaxed_positions_of_atoms_that_moved_over_0.15_angstrom": {"Sn75": [9.7, 8.61, 8.37], "Zn92": [0.31, 2.13, 4.98], "Li105": [8.37, 6.82, 6.55]}}]}